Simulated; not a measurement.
{"formula": "ZnAs", "space_group": "Pbca", "property": "point defect", "of": {"defect": "interstitial H"}, "method": {"name": "r²SCAN supercell at one k-point, searched from several starting structures in PBEsol, corrected for its size, and set against HSE06's band edges", "program": "VASP 6.6.1, with our DFT code for the band edges and the permittivity, and pydefect 0.10.1 for the correction", "known_error": "Hydrogen's levels were 0.07 eV from measured ones on average in eight semiconductors; formation energies were 0.5 eV off for Schottky and Frenkel pairs, nearly all in halides, and a like calculation of neutral oxygen vacancies was 0.8 eV off."}, "notes": ["Charges from +1 to −1 were calculated, in a supercell of 64 atoms whose images lie 11.4 Å apart. There, at one mean-value k-point, away from Γ, VASP relaxed twelve defect structures with PBEsol, and then, with r²SCAN, the best at each charge that the defect held. A relaxation stops, often at its first step in the second functional, once it is predicted to gain under 4 meV more in the first or 8 meV in the second, and that gain is counted. One that runs out of steps may have up to 50 meV left. The size correction (after Kumagai and Oba) uses a static permittivity of 21 to 25 by axis.", "H₂ is taken as no richer than at 1000 K and 1 bar, and all else is at 0 K.", "Only the nearest neighbours are listed, so longer bonds may be left out."], "values": {"host_band_gap_eV": 0.9, "stable_charges": [1, -1], "transition_levels": [{"charges": "+1/-1", "above_valence_band_eV": 0.59, "below_conduction_band_eV": 0.31}], "formation_energy_with_fermi_level_at_valence_band_top_eV": {"+1": 1.32, "-1": 2.51}, "formation_energy_with_fermi_level_in_mid_gap_eV": 1.78, "growth_for_these_energies": {"favours_the_defect": "most", "chemical_potentials_from_elements_at_0_K_eV": {"H": -0.71}, "in_equilibrium_with": ["H₂ gas at 1000 K and 1 bar"]}}, "structure": {"cell": {"a": 5.676, "b": 7.24, "c": 7.563}, "sites": [["Zn", "8c", 0.0361, 0.1149, 0.1333], ["As", "8c", 0.1367, 0.5738, 0.8991]], "relaxed_in": "r²SCAN", "starting_structure": "a measured one from the Crystallography Open Database"}, "ground_state": {"method": "r²SCAN", "program": "our DFT code", "energy_above_hull_meV_per_atom": 23, "magnetic_order": "none"}, "notes_on_the_results": {"notes": ["Aligned by the mean electrostatic potential, HSE06's valence-band top lies 0.16 eV below r²SCAN's, and its conduction-band bottom 0.13 eV above r²SCAN's, whose gap is 0.61 eV with the supercell's settings. Unless it is said below, a deep level stays put while those edges move, so its depth changes by that edge's shift.", "The level (+1/−1) takes more than one electron at once (negative U), and there the charge 0 lies 0.30 eV higher by a hydrogen-like estimate.", "At a charge of +1, it has 1 As at 1.58 Å and 1 Zn at 1.87 Å. At a charge of −1, it has 2 Zn at 1.66 to 1.83 Å.", "The remaining notes are on the crystal's structure and ground state.", "At its size, the gap in r²SCAN is typically 20 to 40% too narrow, by our tests, and can be under half the real one."]}, "run_times": {"this_property": ["Our DFT code, r²SCAN single point (16 atoms, 36 k-points): 6 s on 4 vCPUs (Intel Xeon 6975P-C).", "Our DFT code, HSE06 single point with band energies (16 atoms, 54 k-points, bands at 7 k-points): 4.7 min on 16 vCPUs (AMD EPYC).", "Our DFT code, r²SCAN single point with band energies (16 atoms, 64 k-points, bands at 4 k-points): 10 s on 4 vCPUs (Intel Xeon 6975P-C).", "Our DFT code, r²SCAN DFPT Γ-point phonons, permittivity and Born charges with their ground state (16 atoms, 72 k-points, 336-point k-mesh for the density and further k-points of its own for the field's response): 9 s on one H100 GPU.", "pydefect, finite-size charge corrections, 12 runs: 2 to 3 s each on 4 vCPUs (AMD EPYC), summing to 30 s.", "Its runs, timed or not, include those on the perfect crystal, and any on an element, but not those behind its hull of competing phases."]}}